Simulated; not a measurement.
{"formula": "Y6Co2Ga", "space_group": "Immm", "property": "surface energy and work function", "of": {"face": "(0 1 1)", "terminations": ["Ga, with Y at 0.47 Å beneath it as cut", "Y, with Co at 0.34 Å beneath it as cut"]}, "method": {"name": "r²SCAN on a slab", "program": "dft", "known_error": "In our r²SCAN tests on four faces of Fe and Ni, work functions were 0.25 to 1.0 eV too low, and Fe's mean surface energy matched measurement; other magnets' are untested."}, "notes": ["The slab was started in the crystal's magnetic order, and no other was tried at the face.", "The surface stress is rough: in our test on one face of a metal, it went from 0.8 to 1.9 N/m with the mesh and the thickness.", "The moments are sizes, for each element's outermost atoms, however deep those lie. Each is within a sphere whose radius is about 0.4 of its atom's shortest bond, so a change in that bond at the face changes the value by that alone.", "The cut breaks 21.6 Y–Y (3.45 to 3.62 Å), 9.2 Y–Co (2.84 to 3.27 Å), 9.2 Y–Ga (3.32 to 3.66 Å) and 1.5 Co–Co (2.26 Å) bonds per nm², for the two new faces together.", "The slab's two sides differ, so its energy and stress are their means, and any pair of numbers is in the order of the terminations.", "The slab is bare and stoichiometric. A learned potential (PET-OMat) chose its cut and starting positions, from which r²SCAN relaxed it, with its middle held. A reconstruction may have been missed, and no other thickness was tried.", "The remaining notes are on the crystal's structure and ground state.", "r²SCAN puts the magnetic metals Cr, Fe and Co too low in energy beside many of their compounds, so one that has been made can seem unstable, most of all where that element is among its competing phases.", "r²SCAN can give a metal moments that are too large, or that the real one lacks, and can choose the wrong order."], "caution": "The crystal's structure or ground state is in some doubt; see the notes after the results.", "structure": {"cell": {"a": 9.421, "b": 9.618, "c": 9.881}, "sites": [["Y", "8l", 0, 0.2955, 0.2276], ["Y", "8m", 0.2021, 0, 0.1803], ["Y", "8n", 0.2847, 0.3173, 0], ["Co", "4g", 0, 0.1174, 0], ["Co", "4i", 0, 0, 0.3907], ["Ga", "2b", 0, 0.5, 0.5], ["Ga", "2d", 0.5, 0, 0.5]], "relaxed_in": "r²SCAN", "starting_structure": "a calculated one from the Materials Project", "slab": {"atoms": 72, "thickness_A": 13.8, "surface_cell": {"a": 9.42, "b": 13.79, "gamma": 90.0}}}, "values": {"mean_surface_energy_J_per_m2": 1.17, "work_function_eV": [3.33, 2.99], "mean_tensile_surface_stress_averaged_over_directions_N_per_m": 1.0, "outer_atoms_move_out_from_slab_middle_A": [{"Ga": -0.57}, {"Y": 0.03}], "moment_within_spheres_of_topmost_atoms_μB": [{"Co": 0.84}, {"Co": 0.69}], "their_moment_within_spheres_in_the_crystal_μB": [{"Co": 1.09}, {"Co": 1.09}]}, "ground_state": {"method": "r²SCAN", "program": "dft", "energy_above_hull_meV_per_atom": 19, "magnetic_order": "antiferromagnetic", "kind_of_order_is_decided_in_this_method": false}, "notes_on_the_results": {"notes": ["Another cut of this face gives 1.16 J/m².", "The remaining notes are on the crystal's structure and ground state.", "The magnetic order is undecided, since the lowest states are too close to rank with confidence."]}, "run_times": {"this_property": ["The learned potential PET-OMat, first guess at the structure, which DFT may not use (36 atoms): 8 s on 4 vCPUs (Intel Xeon).", "The learned potential PET-OMat, screening and relaxations of candidate slabs, 4 runs: from 94 s (at most 96 atoms, 1 face) to 3.8 min (at most 96 atoms, 7 faces) on 16 vCPUs (AMD EPYC), summing to 11 min.", "r²SCAN relaxation in a fixed cell, 5 runs (72 atoms, spin-polarised, cell with vacuum): from 13 min (12 k-points, 6 steps) to 32 min (12 k-points, 13 steps) on 16 vCPUs (AMD EPYC), summing to 94 min.", "r²SCAN single point, 8 runs (spin-polarised): from 2.1 min (36 atoms, 252 k-points) to 21 min (72 atoms, 24 k-points, cell with vacuum) on 16 vCPUs (AMD EPYC), summing to 81 min.", "Together these used 50 vCPU-hours.", "These runs were for 5 cuts of its faces together."]}}